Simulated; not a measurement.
{"series": "Pb adatoms on faces of Cu", "what_changes": "the face", "about": "These values are gathered from the members' own records, and the series may have further members that aren't given here. A pair of members is compared in the methods that have both. The methods disagree on it if two put it in opposite orders, each by more than any stated margin, and it's otherwise too close to tell if one is within that margin. Signs are counted likewise. A percentage is null where the mean size is within the margin. Agreement between methods doesn't show that they're right.", "quantities": [{"quantity": "barrier for hopping, in the easiest direction, in eV", "methods_and_checks": ["Plane-wave PAW in the DFT code. Sites and paths were searched on a learned potential that was corrected to each member's first method, and were converged in every semilocal one, while any hybrid's values are single points. A barrier for hopping is the highest saddle on the lowest route that was found from the adatom's lowest site to a copy of it, less that site's energy. On flat faces, mostly of metals, r²SCAN+rVV10's barriers have a median error of 26% against 87 measurements, which misses our mark of 20%."], "members": [{"member": "Cu(100)", "r²SCAN+rVV10": 0.367, "PBEsol": 0.37, "RPBE": 0.309}, {"member": "Cu(110)", "r²SCAN+rVV10": 0.211, "PBEsol": 0.212, "RPBE": 0.175}, {"member": "Cu(111)", "r²SCAN+rVV10": 0.041, "PBEsol": 0.041, "RPBE": 0.037}], "agreement": {"margin": 0.02, "all methods": {"on_each_member's_sign": {"agree": 3, "disagree": 0}, "on_each_pair's_order": {"agree": 3, "disagree": 0}}, "PBEsol against r²SCAN+rVV10": {"on_each_member's_sign": {"agree": 3, "disagree": 0}, "on_each_pair's_order": {"agree": 3, "disagree": 0}, "mean_difference": 0.00133, "mean_absolute_difference_as_percent_of_the_mean_size": 0.6, "mean_absolute_difference_in_changes_between_members_as_percent_of_their_mean_size": 0.9}, "RPBE against r²SCAN+rVV10": {"on_each_member's_sign": {"agree": 3, "disagree": 0}, "on_each_pair's_order": {"agree": 3, "disagree": 0}, "mean_difference": -0.0327, "mean_absolute_difference_as_percent_of_the_mean_size": 15.8, "mean_absolute_difference_in_changes_between_members_as_percent_of_their_mean_size": 16.6}}}, {"quantity": "adsorption energy, in eV", "methods_and_checks": ["Plane-wave PAW in the DFT code. Sites and paths were searched on a learned potential that was corrected to each member's first method, and were converged in every semilocal one, while any hybrid's values are single points. An adsorption energy is from the clean slab and the free atom, and is negative where the atom binds. Against 26 measured adsorption energies of metal atoms, nearly all on metals, r²SCAN+rVV10's median error is 26% (0.53 eV; always guessing the measured median gives 15%), and it binds too strongly in 21. That misses our mark of 10%."], "members": [{"member": "Cu(100)", "r²SCAN+rVV10": -3.653, "PBEsol": -3.8, "RPBE": -2.861}, {"member": "Cu(110)", "r²SCAN+rVV10": -3.993, "PBEsol": -4.146, "RPBE": -3.15}, {"member": "Cu(111)", "r²SCAN+rVV10": -3.391, "PBEsol": -3.519, "RPBE": -2.669}], "agreement": {"margin": 0.02, "all methods": {"on_each_member's_sign": {"agree": 3, "disagree": 0}, "on_each_pair's_order": {"agree": 3, "disagree": 0}}, "PBEsol against r²SCAN+rVV10": {"on_each_member's_sign": {"agree": 3, "disagree": 0}, "on_each_pair's_order": {"agree": 3, "disagree": 0}, "mean_difference": -0.143, "mean_absolute_difference_as_percent_of_the_mean_size": 3.9, "mean_absolute_difference_in_changes_between_members_as_percent_of_their_mean_size": 4.2}, "RPBE against r²SCAN+rVV10": {"on_each_member's_sign": {"agree": 3, "disagree": 0}, "on_each_pair's_order": {"agree": 3, "disagree": 0}, "mean_difference": 0.786, "mean_absolute_difference_as_percent_of_the_mean_size": 21.4, "mean_absolute_difference_in_changes_between_members_as_percent_of_their_mean_size": 20.1}}}]}